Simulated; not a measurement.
{"step": "AlH(CH3)2I* → AlH(CH3)I* + CH3*", "face": "Al₃Sc(111)", "about": "Part of a network of reactions for the thermal atomic layer deposition of Al3Sc on itself. The slab was cut from the crystal at rev-vdW-DF2's lattice (a = 4.094 Å), and is 7.3 Å thick, with its lowest 50% of atoms held and Al and Sc outermost. In rev-vdW-DF2 it had the lowest surface energy of 9 endings of 5 low-index faces that aren't polar, each in its smallest cell, at chemical potentials midway between those of the film's equilibria with its two neighbouring solids. In rev-vdW-DF2's tests of this slab with Cl, CO and an adatom, a finer k-mesh than the energies' moved an energy of adsorption by up to 0.03 eV (2.3%), a wider cell (where the site was the same) by 0.04 eV (2.8%), and more held layers by 0.11 eV (7.6%), where the percentages are of those energies' mean size.", "method": "Plane-wave PAW DFT in our DFT code. rev-vdW-DF2 made the structures and vibrations, from starts that learned potentials proposed, and r²SCAN+rVV10, optB88-vdW and RPBE are single points on those structures. optB88-vdW is close kin to rev-vdW-DF2, so their agreement shows little, and RPBE has no dispersion, so it binds large fragments too weakly. A star marks what is adsorbed. Each fragment is alone in its cell on a clean face, where a film that grows is crowded and rough. Energies are electronic, with no zero-point energy unless they say so. The slab is Al48Sc16, with its lowest 32 atoms held, in a cell of 1.16 nm² by 25 Å, with a dipole correction. Its k-mesh is 2×2 shifted for structures and 3×3 shifted for energies, which are extrapolated from a Gaussian smearing of 0.2 eV. Each energy had a search for lower electronic states. rev-vdW-DF2's also tested for a magnet, and the other methods have spin only where it found one. Wavenumbers are with the slab held still, so by the reduced mass the stretch of a bond to one of its atoms is too low, by up to about half where that atom is much the lighter. Reactants and products are each at their lowest found, and apart, from runs that aren't among those timed here. Atoms count as bonded within 1.22 times the sum of their covalent radii plus 0.1 Å, and hollows of different stacking aren't told apart.", "search": "The learned potential PET-MAD began 36 scans and 80 guesses with the bonds half made, and refined the lowest. Another learned potential climbed from 32 copies of the lowest tops. DFT tried 1 of the lowest paths, and a lower one may exist. Moves between sites and conformers are taken to be faster than the step. One calculator jumped between all these structures, which is the likely cause of any warning on its trajectory's energy.", "known_errors": ["Against 15 barriers of small molecules on Ru, Rh, Ir and NiAl, derived from measurements (three are those of functionals that match molecular beams, one of them RPBE), the mean absolute error was 0.41 eV (46% of the mean size) in rev-vdW-DF2, 0.50 (55%) in r²SCAN+rVV10, 0.35 (39%) in optB88-vdW and 0.16 (18%) in RPBE. On average rev-vdW-DF2 put the 7 from the gas 0.56 eV (77%) too low, the 5 splittings on the surface 0.29 eV (31%) too low and the 3 recombinations 0.28 eV (22%) too high. In rev-vdW-DF2, 29 differences between them of over 0.2 eV (0.87 on average) were 58% off, and 86% had the right sign. So rev-vdW-DF2 missed our pass mark (0.2 eV and 25%, with differences under 50% off and 85% right in sign). RPBE met it. Trends between faces are barely tested. No measured case had a halogen, a precursor or a large ligand, or was on Mo or a silicide.", "In all 26 whole reactions that were checked against tabulated enthalpies (of metal halides, carbonyls and RuO₄), all four methods put the way from the gaseous precursor to the film too far uphill, by a mean 1.6 to 1.9 eV a molecule (47% to 57% of the mean size). Their spread doesn't show this error, and how it's shared among the steps is unknown.", "A random 162 steps were searched again on PET-MAD alone, about three times as hard and from another seed. In rev-vdW-DF2 its top was over 0.1 eV lower (about 14% of a typical barrier) in 24, and that much higher in 11. Only 10 of the lower ones were converged saddles that lead to the products, and those were at most 0.5 eV lower.", "As a test of the program alone, VASP made r²SCAN+rVV10 single points on the same structures for 1099 steps of smaller fragments without spin. Its barriers differed from our DFT code's by a mean 0.004 eV (0.6% of their mean size), and by at most 0.03."], "outcome": "On the lowest proposed path DFT couldn't converge this step's saddle, so the barrier is only an estimate, which may be too high or too low. The top is no stationary point: DFT relaxed it with its reacting coordinates held where PET-MAD's path was highest, and with springs on any other bond within the adsorbate that was about to part. ", "reaction_energy_eV": {"rev-vdW-DF2": -0.08, "r²SCAN+rVV10": -0.14, "optB88-vdW": 0.01, "RPBE": 0.03, "range": "0.17 eV, of values near zero (0.15 eV without RPBE)", "signs": "too near zero to tell"}, "in_rev-vdW-DF2": {"apart": {"AlH(CH3)2I*": "Al to 1 Sc; H to 1 Al and 1 Sc; I to 1 Sc", "AlH(CH3)I*": "Al to 2 Al and 1 Sc; H to 1 Al and 1 Sc; I to 1 Sc", "CH3*": "C to 1 Al and 1 Sc; H to 1 Sc"}, "at_the_top": {"bonds_to_the_slab_Å": {"Al1–Al(s)": [2.58, 2.68, 2.86], "Al1–Sc(s)": [3.2], "C6–Sc(s)": [2.28], "H10–Al(s)": [1.8], "H10–Sc(s)": [2.1], "I11–Sc(s)": [2.96], "I11–Al(s)": [2.97]}, "own_bonds_Å": {"Al1–C2": 1.96, "Al1–H10": 1.89, "Al1–I11": 3.13}, "bader_charge_e": -1.34, "bader_charges_e": {"Al1": 1.47, "C2": -0.71, "C6": -0.5, "I11": -0.63}, "work_function_eV": {"clean": 4.43, "with_it": 4.46}, "d_band_centre_of_the_bonded_atoms_when_clean_eV": 1.95, "largest_move_of_a_slab_atom_Å": 0.46, "wavenumbers_cm-1": "161i 8 45 74 83 90 100 102 129 136 158 208 282 398 447 591 651 664 668 958 1069 1116 1161 1340 1379 1394 1396 2808 2935 2968 3013 3020 3030", "structure_Å": "Al1 0.00 0.00 1.84; C2 -0.48 0.48 3.68; H3 0.17 -0.01 4.42; H4 -1.52 0.18 3.86; H5 -0.39 1.57 3.81; C6 -0.50 -2.88 2.52; H7 0.10 -3.82 2.44; H8 -0.06 -2.31 3.35; H9 -1.52 -3.16 2.80; H10 1.09 -1.34 1.08; I11 3.00 0.62 2.46; Sc(s) -0.21 -2.77 0.25; Al(s) -0.24 2.14 -0.04; Al(s) 1.23 -0.33 -0.40; Al(s) -1.80 -0.34 -0.12; Sc(s) 2.66 2.10 -0.08; Al(s) 4.18 -0.43 -0.06"}}, "notes": ["Past the top further bonds part, to give Al(CH3)* + CH3* + H* + I*, so the path doesn't end at the equation's products, and any backward rate follows only from detailed balance."], "run_times": ["a search for a fragment's poses with the learned potential PET-MAD (75 atoms): 711 s on 16 vCPUs (AMD EPYC).", "a search for a step's saddles with the learned potential PET-MAD (75 atoms): 4,381 s on 16 vCPUs (AMD EPYC).", "rev-vdW-DF2 search for a saddle and its ends in our DFT code, with the learned potential PET-MAD choosing the steps (75 atoms): 4,395 s on 16 vCPUs (Intel Xeon).", "rev-vdW-DF2 relaxation of a slab in our DFT code (64 atoms): 17 s on 16 vCPUs (AMD EPYC).", "rev-vdW-DF2 single point on a slab in our DFT code, with a search for lower electronic states, 3 runs (64 to 75 atoms): 14 to 208 s each on 16 vCPUs (AMD EPYC).", "r²SCAN+rVV10 single point on a slab in our DFT code, with a search for lower electronic states, 2 runs (64 to 75 atoms): 59 to 121 s each on 16 vCPUs (AMD EPYC).", "optB88-vdW single point on a slab in our DFT code, with a search for lower electronic states, 2 runs (64 to 75 atoms): 23 to 65 s each on 16 vCPUs (AMD EPYC).", "RPBE single point on a slab in our DFT code, with a search for lower electronic states, 2 runs (64 to 75 atoms): 12 to 57 s each on 16 vCPUs (AMD EPYC).", "searches for saddles and their ends with a learned potential, and not DFT (75 atoms): 48 s on one shared H100.", "rev-vdW-DF2 force constants of an adsorbate by finite differences in our DFT code, 2 runs (75 atoms): 446 to 1,114 s each on 16 vCPUs (AMD EPYC, Intel Xeon)."]}